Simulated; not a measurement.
{"formula": "CaOsO3", "space_group": "Pnma", "property": "magnetic ground state among collinear orders", "method": {"name": "r²SCAN", "program": "dft", "known_error": "On oxides and halides that come out as metals without a U in our tests, it told rightly whether a magnet has a net moment or is an antiferromagnet in 25 of 44, and gave moments to 32 of 38 that have no magnetic order. Its competing phases and elements may have used one too. Put on one zero, their energies agreed within 0.13 meV per atom in nine of ten, but about one magnetic run in fifty ended in another state."}, "notes": ["The moments are spins alone, and a site's is that within a sphere whose radius is about 0.4 of its atom's shortest bond. That holds only a third to three quarters of a 4d or 5d ion's spin.", "A label such as O1 counts that element's sites, in the structure's order.", "The values with spin–orbit coupling rest on a further run, with no atom moved and the spins started along c. All the others leave it out.", "Without a U, r²SCAN can turn an insulating oxide or halide with moments into a metal.", "The magnetic orders were compared without spin–orbit coupling, which is strong on Os, and can change which is lowest.", "r²SCAN can give a metal moments that are too large, or that the real one lacks, and can choose the wrong order."], "caution": "Some of these results are doubtful; see the notes after them.", "values": {"magnetic_order": "antiferromagnetic", "kind_of_order_is_decided_in_this_method": false, "net_moment_μB_per_formula_unit": 0.0, "site_moments_μB": {"Os": [0.94, -0.94], "O1": [0.13, -0.13, 0.0], "O2": [0.16, -0.16]}, "with_spin_orbit": {"sizes_of_spin_moments_μB": {"Os": 0.85, "O": {"from": 0.0, "to": 0.15}}}, "without_it_on_the_same_k_points": {"sizes_of_spin_moments_μB": {"Os": 0.94, "O": {"from": 0.0, "to": 0.16}}}, "list_of_orders": [{"order": "parallel spins", "energy_meV_per_magnetic_atom": 0}, {"order": "the ground state's order (spins opposed in half of the Os–Os pairs at 3.85 Å and none at 3.87 Å)", "energy_meV_per_magnetic_atom": 1.9}, {"order": "spins opposed in all of the Os–Os pairs at 3.85 Å and none at 3.87 Å", "energy_meV_per_magnetic_atom": 7.1}, {"order": "spins opposed in none of the Os–Os pairs at 3.85 Å and 1/4 at 3.87 Å", "energy_meV_per_magnetic_atom": 9.8}, {"order": "spins opposed in all of the Os–Os pairs at 3.85 Å and all at 3.87 Å (0.7 μB on Os)", "energy_meV_per_magnetic_atom": 80}]}, "structure": {"cell": {"a": 5.614, "b": 7.669, "c": 5.335}, "sites": [["Ca", "4c", 0.0631, 0.25, 0.48], ["Os", "4a", 0, 0, 0], ["O", "4c", 0.4694, 0.25, 0.6032], ["O", "8d", 0.201, 0.5488, 0.6945]], "relaxed_in": "r²SCAN", "starting_structure": "a calculated one from the Open Quantum Materials Database"}, "ground_state": {"method": "r²SCAN", "program": "dft", "energy_above_hull_meV_per_atom": 86}, "notes_on_the_results": {"notes": ["By their coarse meshes of k-points, the list's energies can be several meV off.", "Another structure of this formula, one from OQMD in space group C2/m, lies 19 meV per atom below the crystal.", "The magnetic order is undecided, since the lowest states are too close to rank with confidence. One of them has a net moment of 2.0 μB per formula unit, and the values are for another. Spins are opposed in half of the Os–Os pairs at 3.83 Å and in none at 3.87 Å. The spins form (010) layers 3.8 Å apart, two up and two down. The pairs that O bridges at over 140° are Os–O–Os at 3.83 Å (147°), half opposed; and Os–O–Os at 3.87 Å (148°), all parallel.", "This is the lowest state found from 19 collinear starts. The list's distances and energies, per Os, are from rougher runs with fewer k-points, on the structure relaxed from parallel spins. With the two compared states relaxed and with the full k-points, this state lies 2.5 meV per Os below parallel spins. The list leaves out further states, from +25 up.", "By the formula's charges, its Os has four 5d electrons, and in an octahedron spin–orbit coupling usually leaves such an ion with no moment (J = 0). So the real crystal may well have no moments on Os, and no order of them. In our tests K₂OsBr₆ and Ba₂YIrO₆ kept their moments even with the coupling, though both are really non-magnetic (Warzanowski et al., doi:10.1103/PhysRevB.108.125120, 2023; and Hammerath et al., arXiv:1707.06027, 2017)."]}}